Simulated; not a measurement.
{"series": "on several surfaces: Hf(OiPr)₄ monomer binds at X–H and loses OiPr as iPrOH", "what_changes": "the surface", "about": "These values are gathered from the members' own records, and the series may have further members that aren't given here. A pair of members is compared in the methods that have both. The methods disagree on it if two put it in opposite orders, each by more than any stated margin, and it's otherwise too close to tell if one is within that margin. Signs are counted likewise. A percentage is null where the mean size is within the margin. Agreement between methods doesn't show that they're right.", "quantities": [{"quantity": "the adsorption energy, in eV", "methods_and_checks": ["Plane-wave PAW DFT on slabs in the DFT code, with no zero-point terms. A learned potential proposed the structures, r²SCAN+rVV10 converged them, and any other method is a single point on those. This sort of step missed our check against measurements. Against 4 measured apparent activation energies, of silanes with silica's OH and of water with Al–CH₃, with zero-point terms added, r²SCAN+rVV10 was off by 0.27 eV on average (31% of their mean size), and too low in 2. On the same structures the error was 0.26 eV (30%) in HSE06-D3(BJ), 0.28 eV (33%) in rev-vdW-DF2, 0.48 eV (56%) in RPBE. Of 5 differences over 0.3 eV between those cases, r²SCAN+rVV10 had the right sign in 3, and was off by 0.45 eV (55%) on average. One reference was measured in supercritical CO₂, and one is our slope through two measured rates. No barrier of a metal precursor, or on a nitride, was checked. As a rough test of energies, one molecule's ligand exchanges in r²SCAN+rVV10 released this share of a whole cycle's measured heat, which includes the film's condensation: 72% for Al₂O₃. RPBE has no dispersion term, so can put a state that dispersion binds, as it does a large adsorbed molecule, far too high. The methods' agreement is therefore also counted without it."], "members": [{"member": "hydroxylated monoclinic HfO₂(-111), with 2.3 terminal OH and 2.3 bridging OH per nm²", "r²SCAN+rVV10": -4.14, "HSE06-D3(BJ)": -4.19, "rev-vdW-DF2": -3.37, "RPBE": -0.19, "ωB97M-V": -4.38}, {"member": "α-cristobalite SiO₂(101) with 4.9 single silanols per nm²", "note": "Its own record lists a doubt.", "r²SCAN+rVV10": -1.69, "HSE06-D3(BJ)": -1.64, "rev-vdW-DF2": -1.43, "RPBE": 0.46, "ωB97M-V": -1.7}], "agreement": {"margin": 0.03, "all methods but RPBE": {"on_each_member's_sign": {"agree": 2, "disagree": 0}, "on_each_pair's_order": {"agree": 1, "disagree": 0}}, "all methods": {"on_each_member's_sign": {"agree": 1, "disagree": 1}, "on_each_pair's_order": {"agree": 1, "disagree": 0}}, "HSE06-D3(BJ) against r²SCAN+rVV10": {"on_each_member's_sign": {"agree": 2, "disagree": 0}, "on_each_pair's_order": {"agree": 1, "disagree": 0}, "mean_difference": 0.0, "mean_absolute_difference_as_percent_of_the_mean_size": 1.7, "mean_absolute_difference_in_changes_between_members_as_percent_of_their_mean_size": 4.1}, "rev-vdW-DF2 against r²SCAN+rVV10": {"on_each_member's_sign": {"agree": 2, "disagree": 0}, "on_each_pair's_order": {"agree": 1, "disagree": 0}, "mean_difference": 0.515, "mean_absolute_difference_as_percent_of_the_mean_size": 17.7, "mean_absolute_difference_in_changes_between_members_as_percent_of_their_mean_size": 20.8}, "ωB97M-V against r²SCAN+rVV10": {"on_each_member's_sign": {"agree": 2, "disagree": 0}, "on_each_pair's_order": {"agree": 1, "disagree": 0}, "mean_difference": -0.125, "mean_absolute_difference_as_percent_of_the_mean_size": 4.3, "mean_absolute_difference_in_changes_between_members_as_percent_of_their_mean_size": 9.4}, "RPBE against r²SCAN+rVV10": {"on_each_member's_sign": {"agree": 1, "disagree": 1}, "on_each_pair's_order": {"agree": 1, "disagree": 0}, "mean_difference": 3.05, "mean_absolute_difference_as_percent_of_the_mean_size": 104.6, "mean_absolute_difference_in_changes_between_members_as_percent_of_their_mean_size": 73.5}}}, {"quantity": "the reaction energy, in eV", "methods_and_checks": ["Plane-wave PAW DFT on slabs in the DFT code, with no zero-point terms. A learned potential proposed the structures, r²SCAN+rVV10 converged them, and any other method is a single point on those. This sort of step missed our check against measurements. Against 4 measured apparent activation energies, of silanes with silica's OH and of water with Al–CH₃, with zero-point terms added, r²SCAN+rVV10 was off by 0.27 eV on average (31% of their mean size), and too low in 2. On the same structures the error was 0.26 eV (30%) in HSE06-D3(BJ), 0.28 eV (33%) in rev-vdW-DF2, 0.48 eV (56%) in RPBE. Of 5 differences over 0.3 eV between those cases, r²SCAN+rVV10 had the right sign in 3, and was off by 0.45 eV (55%) on average. One reference was measured in supercritical CO₂, and one is our slope through two measured rates. No barrier of a metal precursor, or on a nitride, was checked. As a rough test of energies, one molecule's ligand exchanges in r²SCAN+rVV10 released this share of a whole cycle's measured heat, which includes the film's condensation: 72% for Al₂O₃. RPBE has no dispersion term, so can put a state that dispersion binds, as it does a large adsorbed molecule, far too high. The methods' agreement is therefore also counted without it."], "members": [{"member": "hydroxylated monoclinic HfO₂(-111), with 2.3 terminal OH and 2.3 bridging OH per nm²", "r²SCAN+rVV10": -3.26, "HSE06-D3(BJ)": -3.35, "rev-vdW-DF2": -2.68, "RPBE": -0.63, "ωB97M-V": -3.39}, {"member": "α-cristobalite SiO₂(101) with 4.9 single silanols per nm²", "note": "Its own record lists a doubt.", "r²SCAN+rVV10": -1.42, "HSE06-D3(BJ)": -1.43, "rev-vdW-DF2": -1.2, "RPBE": -0.03, "ωB97M-V": -1.44}], "agreement": {"margin": 0.03, "all methods but RPBE": {"on_each_member's_sign": {"agree": 2, "disagree": 0}, "on_each_pair's_order": {"agree": 1, "disagree": 0}}, "all methods": {"on_each_member's_sign": {"agree": 1, "disagree": 0, "too_close_to_tell": 1}, "on_each_pair's_order": {"agree": 1, "disagree": 0}}, "HSE06-D3(BJ) against r²SCAN+rVV10": {"on_each_member's_sign": {"agree": 2, "disagree": 0}, "on_each_pair's_order": {"agree": 1, "disagree": 0}, "mean_difference": -0.05, "mean_absolute_difference_as_percent_of_the_mean_size": 2.1, "mean_absolute_difference_in_changes_between_members_as_percent_of_their_mean_size": 4.3}, "rev-vdW-DF2 against r²SCAN+rVV10": {"on_each_member's_sign": {"agree": 2, "disagree": 0}, "on_each_pair's_order": {"agree": 1, "disagree": 0}, "mean_difference": 0.4, "mean_absolute_difference_as_percent_of_the_mean_size": 17.1, "mean_absolute_difference_in_changes_between_members_as_percent_of_their_mean_size": 19.6}, "ωB97M-V against r²SCAN+rVV10": {"on_each_member's_sign": {"agree": 2, "disagree": 0}, "on_each_pair's_order": {"agree": 1, "disagree": 0}, "mean_difference": -0.075, "mean_absolute_difference_as_percent_of_the_mean_size": 3.2, "mean_absolute_difference_in_changes_between_members_as_percent_of_their_mean_size": 6.0}, "RPBE against r²SCAN+rVV10": {"on_each_member's_sign": {"agree": 1, "disagree": 0, "too_close_to_tell": 1}, "on_each_pair's_order": {"agree": 1, "disagree": 0}, "mean_difference": 2.01, "mean_absolute_difference_as_percent_of_the_mean_size": 85.9, "mean_absolute_difference_in_changes_between_members_as_percent_of_their_mean_size": 67.4}}}]}